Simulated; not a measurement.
{"formula": "SrRh3BAs", "space_group": "Cmcm", "property": "orbital make-up of the electronic states", "method": {"name": "r²SCAN, with Löwdin's projections of the states", "program": "our DFT code", "known_error": "In our tests on 61 crystals, our DFT code and VASP agreed within 0.05 eV on a centre and 1 point on a share nine times in ten, but another choice of orbitals often changes a share by 10 to 60% of itself, and typically moves a centre by 0.1 eV, or by 0.3 for an early metal's d and 0.7 for a metal's p."}, "notes": ["Our DFT code projects the states on free atoms' orbitals, made orthogonal by Löwdin's method, and our own script averages over energy, so counts and shares are approximate.", "A shell's centre is the mean energy of the middle 80% of its filled states, over all its element's atoms, and its marks are the means around their 10% and 90% points. Its count includes its share of the bonds, so a formally empty shell has one too.", "Energies are from the Fermi level, and states are counted down to −12 eV, or −17 for B 2p, As 4s and As 4p. A shell may have gaps between its marks, so its centre is a mean and needn't be a level. Weight in a distant band can pull a mark far out, and the centre too.", "Densities of states are of both spins, and are converged to about 5%, except beside narrow peaks and in dips. Those at the Fermi level are averaged over about 0.1 eV, so beside a steep edge they take in its tail.", "The rest of the states lies in shells that aren't named, such as most elements' outer s, or in no orbital, as between the atoms. Most metals' empty p shells aren't projected on, so their neighbours' counts and shares take in part of that weight.", "The empty d shell of Sr is projected on for the shares, and not for the counts.", "The d shell of Sr is wide enough to take in part of the neighbours' states, so its weight at the Fermi level can be too high."], "values": {"filled_shells": {"Rh 4d": {"electrons_per_atom": 8.4, "centre_eV": -2.65, "lower_mark_eV": -5.3, "upper_mark_eV": -1.0}, "B 2p": {"electrons_per_atom": 2.3, "centre_eV": -4.53, "lower_mark_eV": -6.1, "upper_mark_eV": -1.6}, "As 4s": {"electrons_per_atom": 1.6, "centre_eV": -12.11, "lower_mark_eV": -12.5, "upper_mark_eV": -8.1}, "As 4p": {"electrons_per_atom": 3.6, "centre_eV": -4.35, "lower_mark_eV": -5.9, "upper_mark_eV": -1.5}}, "states_at_the_fermi_level_per_eV_per_atom": 0.33, "mean_states_per_eV_per_atom_in_ranges_from_the_fermi_level": {"−1.5 to 0 eV": 0.85, "−0.3 to 0 eV": 0.34, "0 to 0.3 eV": 0.34, "0 to 1.5 eV": 0.41}, "shares_at_the_fermi_level_percent": {"Rh 4d": 53, "As 4p": 18, "B 2p": 9, "Sr 4d": 8, "As 4s": 1, "the rest": 11}, "states_at_the_fermi_level_per_eV_per_atom_of_its_element": {"Sr 4d": 0.16, "Rh 4d": 0.35, "B 2p": 0.18, "As 4s": 0.012, "As 4p": 0.35}}, "structure": {"cell": {"a": 5.784, "b": 12.199, "c": 5.808}, "sites": [["Sr", "4c", 0, 0.2485, 0.25], ["Rh", "4c", 0, 0.6915, 0.25], ["Rh", "8e", 0.2527, 0, 0], ["B", "4c", 0, 0.5257, 0.25], ["As", "4c", 0, 0.8846, 0.25]], "relaxed_in": "r²SCAN", "starting_structure": "a calculated one from the Alexandria database"}, "ground_state": {"method": "r²SCAN", "program": "our DFT code", "energy_above_hull_meV_per_atom": 89, "magnetic_order": "none"}, "notes_on_the_results": {"notes": ["Within 1.5 eV of the Fermi level the density of states, per eV and atom and averaged over about 0.1 eV, is highest (1.57) at −1.20 eV. It stays above half of that from −2.03 to −0.68 eV, which reaches beyond those 1.5 eV. Within 1.5 eV of the Fermi level it is lowest (0.22) at −0.50 eV."]}, "run_times": {"this_property": ["Our DFT code, r²SCAN single point with density of states, 2 runs (12 atoms, 294 k-points, 2,028-point k-mesh for the density of states): 57 to 67 s each on 16 vCPUs (Intel Xeon).", "Of these, the runs added for the analysis of the shells (methods run: r²SCAN) used 15 vCPU-minutes.", "Of these, the runs added for the analysis of the Fermi level (methods run: r²SCAN) used 18 vCPU-minutes.", "A calculation may also rest on runs that weren't added for it."]}}